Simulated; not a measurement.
{"molecule": "Ti(CH2SiMe3)Cl3", "what": "How trichloro(trimethylsilylmethyl)titanium ionises, takes up an electron and breaks into ions, in the gas", "formula": "C4H11Cl3SiTi", "ligands": {"CH2SiMe3": "trimethylsilylmethyl"}, "about": "Each species is calculated as one molecule in vacuum, in its lowest form found. Molecules are chosen to fill series, and some have never been made.", "series": ["The ions of M(CH2SiMe3)Cl3, in the gas", "The ions of TiCl3X, in the gas", "Ions by the loss of CH2SiMe3 from M(CH2SiMe3)Cl3, in the gas", "Ions by the loss of X from TiCl3X, in the gas", "Ions by the loss of Cl from M(CH2SiMe3)Cl3, in the gas", "Ions by the loss of Cl from TiCl3X, in the gas"], "method": {"program": "PySCF 2.15.1, with density fitting. Our own code converges most of its orbitals, by direct minimisation, moves the atoms, and does some of its sums in a faster order.", "structures": "Relaxed in ωB97X-D3(BJ) and def2-TZVP (def2-SVP on C and H past 12 atoms), with core potentials beyond Kr, and with diffuse s and p functions for an anion. Differences of its forces gave the harmonic vibrations. Hirshfeld's charges and spins rest on spherical, spin-restricted Hartree–Fock atoms in their ground configurations, with fractional fillings.", "search": "A neutral's shapes, conformers and spins were searched with the learned potential OrbMol-v2, and then with DFT. Each ion was relaxed in its likely spins, first in def2-SVP, from the neutral's structure, from forms that the potential proposed and, with up to 8 atoms, from stretched and bent ones. It's the lowest form that any start reached, even if its bonds changed. Other isomers weren't searched for, and may lie lower.", "energies": "Differences of single points on those structures, with all electrons and scalar relativity (X2C), in x2c-TZVPPall with diffuse s, p and d functions (on H, x2c-TZVPall with a diffuse s). Each electronic state is the lowest found in ωB97X-D3(BJ), and the other methods start from it. Open shells are unrestricted, and so is a singlet where that was found to lower it. The main method is ωB97M-V, whose VV10 term is added after convergence, and B2GP-PLYP is a double hybrid. Each species has the spin that is lowest in ωB97M-V, unless all three other functionals put another lower. PBE0, and r²SCAN more so, tend to spread a hole or an extra electron too widely, which makes such ions too stable. An anion counts only if it holds its electron, in ωB97M-V and at its own structure, since the energy of one that doesn't depends on the basis.", "shared_terms": "Every method's value includes the same spin–orbit shift, from two-component X2C with Boettger's screening, in a split-valence basis, with 30% exact and 70% non-collinear Slater exchange, whose spin part is scaled where a transition metal's spin would otherwise change. In tests that scaling itself lowered a state by up to 0.14 eV (2% of an ionisation energy), and which states had it isn't recorded. The shift can also miss much of a degenerate level's lowering, which matters most in small radicals of heavy metals. Adiabatic values and thresholds are for 0 K, with the same unscaled zero-point energies. Vertical ones have none. An affinity is positive where the anion lies below the neutral.", "neutrals_whose_search_was_refined_in_PBE0-D3(BJ)_in_dft": ["Ti(CH2SiMe3)Cl3", "TiCl3", "CH2SiMe3"]}, "checks_against_measurements": ["On 24 measured vertical ionisation energies of transition metals' compounds (d⁰ and d¹⁰ halides and oxides, metallocenes and two carbonyls), ωB97M-V is off by a mean of 0.22 eV (2.3%), which passes the limit of 5% that was set beforehand, as do its trends. It had no case like this one, so this counts as unchecked.", "On 23 measured adiabatic ionisation energies of transition metals' compounds (small oxides, carbonyls, Cp compounds and three monofluorides), ωB97M-V is off by a mean of 0.22 eV (2.9%), which passes the limit of 5% that was set beforehand, as do its trends. It had no case like this one, so this counts as unchecked.", "On 36 measured adiabatic electron affinities of transition metals' compounds (mostly oxides and carbonyls, with only two halides), ωB97M-V is off by a mean of 0.20 eV (9.8%), which passes the limit of 12% that was set beforehand, as do its trends. It had no case like this one, so this counts as unchecked.", "On 14 measured vertical detachment energies (two thirds of them of metal halides' closed-shell anions), ωB97M-V is off by a mean of 0.13 eV (2.7%), but that is too few to judge. It gave no value for 1 more. Its mean signed error is -2.0%, and its largest is 0.22 eV. Its differences between related molecules are 17% off, and 5 of the 5 that are clearly not zero have the right sign. The other methods' mean errors are PBE0-D3(BJ) 11.1% on 14, r²SCAN-D4 15.0% on 14, B2GP-PLYP-D3(BJ) 5.4% on 14, CCSD(T) 1.2% on 14.", "On 16 measured thresholds of dissociative ionisation (of halomethanes, three hydrides and three carbonyls), ωB97M-V is off by a mean of 0.25 eV (2.1%), which passes the limit of 3% that was set beforehand, as do its trends. It had no case like this one, so this counts as unchecked.", "Vertical affinities and the other thresholds have no check of their own."], "check_of_the_search": "120 of these molecules, of up to 25 atoms, were drawn at random and calculated again from other starts, with twice the search. Of 63 main-group ones, 59 kept their ionisation energies and adiabatic affinity within 0.05 eV (about 0.5% of an ionisation energy), and in 1 a value changed by over 0.2 eV or only one search found the ion. Of 57 with a transition metal, 54 kept their ionisation energies and adiabatic affinity within 0.05 eV (about 0.5% of an ionisation energy), and in none a value changed by over 0.2 eV or only one search found the ion.", "check_in_a_second_code": "Psi4 1.11 repeated ωB97M-V's single points for 56 small molecules drawn at random, from its own first guess and with no search for the electronic state. Of 99 adiabatic ionisation energies and affinities, 88 agree within 0.02 eV (about 0.2% of an ionisation energy, or 1% of an affinity), and 9 differ by over 0.1 eV. In 8 of those Psi4's total energies are the higher, as they would be if it stopped in a higher state. The median difference is 0.3 meV. ", "doubts": ["For 53 smaller compounds of Ti(IV), ωB97M-V's adiabatic affinities were a median 0.24 eV (14%) above CCSD(T)'s, its covalent bond energies 0.31 eV (8%) below, and its thresholds of attachment 0.37 eV (15%) below. The double hybrid's medians were within about 0.1 eV."], "ionisation": {"vertical_ionisation_energy": {"eV": {"ωB97M-V": 9.98, "PBE0-D3(BJ)": 9.67, "r²SCAN-D4": 9.42, "B2GP-PLYP-D3(BJ)": 9.82}, "agreement": "They agree on its sign, and span 0.56 eV (6% of ωB97M-V's).", "of_which_eV": {"spin–orbit": 0.0}}, "adiabatic_ionisation_energy": {"eV": {"ωB97M-V": 9.21, "PBE0-D3(BJ)": 8.96, "r²SCAN-D4": 8.8, "B2GP-PLYP-D3(BJ)": 9.05}, "agreement": "They agree on its sign, and span 0.41 eV (4% of ωB97M-V's).", "of_which_eV": {"zero-point": -0.03, "spin–orbit": 0.0}}, "the_ion's_relaxation_from_the_neutral's_structure_in_ωB97M-V_eV": -0.74, "the_orbital_that_is_emptied_in_ωB97M-V": {"percent_on": {"C 2p": 65, "Ti 3d": 18, "Si 3p": 6}, "rms_radius_Å": 2.0, "without_that_electron_it_is_a": "doublet"}}, "attachment": {"vertical_electron_affinity": {"eV": {"ωB97M-V": 1.9, "PBE0-D3(BJ)": 1.72, "r²SCAN-D4": 1.39, "B2GP-PLYP-D3(BJ)": 1.55}, "agreement": "They agree on its sign, and span 0.51 eV (27% of ωB97M-V's).", "of_which_eV": {"spin–orbit": 0.0}}, "adiabatic_electron_affinity": {"eV": {"ωB97M-V": 2.52, "PBE0-D3(BJ)": 2.29, "r²SCAN-D4": 1.97, "B2GP-PLYP-D3(BJ)": 2.14}, "agreement": "They agree on its sign, and span 0.55 eV (22% of ωB97M-V's).", "of_which_eV": {"zero-point": 0.05, "spin–orbit": 0.0}}, "anion's_vertical_detachment_energy": {"eV": {"ωB97M-V": 2.98, "PBE0-D3(BJ)": 2.74, "r²SCAN-D4": 2.33, "B2GP-PLYP-D3(BJ)": 2.57}, "agreement": "They agree on its sign, and span 0.65 eV (22% of ωB97M-V's).", "of_which_eV": {"spin–orbit": 0.0}}, "the_ion's_relaxation_from_the_neutral's_structure_in_ωB97M-V_eV": -0.58, "the_extra_electron's_orbital_in_the_relaxed_anion_in_ωB97M-V": {"percent_on": {"Ti 3d": 79, "Cl 3p": 13, "beyond the free atoms' filled and partly filled shells": 7}, "rms_radius_Å": 1.3, "without_that_electron_it_is_a": "singlet"}}, "breaking": {"a_threshold_is": "The least energy that an electron has to bring, for two parts at rest in their lowest forms. An ion can appear later than that, since no barrier or rate of breaking is calculated, and attachment happens only at the molecule's resonances, which aren't calculated either. A negative threshold means that the step gives out energy. To break a bond into neutrals or an ion pair, an electron usually has to excite the molecule first, which can take several eV more than the energy given. Only the breaks that are listed were calculated, and another, such as one within a ligand or the loss of H2 or HX, may need less.", "breaks": [{"parts": [{"species": "TiCl3", "name": "titanium trichloride", "spins": {"TiCl3": "doublet", "TiCl3⁺": "singlet", "TiCl3⁻": "triplet"}, "in_ωB97M-V_eV": {"adiabatic ionisation energy": 9.18, "adiabatic electron affinity": 2.18}}, {"species": "CH2SiMe3", "name": "trimethylsilylmethyl radical", "spins": {"CH2SiMe3": "doublet", "CH2SiMe3⁺": "singlet", "CH2SiMe3⁻": "singlet"}, "in_ωB97M-V_eV": {"adiabatic ionisation energy, to CH2SiMe3⁺ (rearranged)": 6.34, "adiabatic electron affinity": 0.87}, "notes": ["CH2SiMe3⁺ has 1 new C–C contact at a bonding distance (1.57 Å).", "In the search's def2-SVP, the lowest form with the neutral's bonds is a triplet 3.3 eV higher, which may not be a minimum."]}], "thresholds": [{"bond dissociation energy at 0 K": "Ti(CH2SiMe3)Cl3 → TiCl3 + CH2SiMe3", "eV": {"ωB97M-V": 2.27, "PBE0-D3(BJ)": 2.35, "r²SCAN-D4": 2.46, "B2GP-PLYP-D3(BJ)": 2.59}, "agreement": "They agree on its sign, and span 0.32 eV (14% of ωB97M-V's).", "of_which_eV": {"zero-point": -0.12, "spin–orbit": 0.0}}, {"dissociative ionisation": "e⁻ + Ti(CH2SiMe3)Cl3 → TiCl3⁺ + CH2SiMe3 + 2 e⁻", "eV": {"ωB97M-V": 11.44, "PBE0-D3(BJ)": 11.33, "r²SCAN-D4": 11.13, "B2GP-PLYP-D3(BJ)": 11.34}, "agreement": "They agree on its sign, and span 0.31 eV (3% of ωB97M-V's).", "of_which_eV": {"zero-point": -0.1, "spin–orbit": 0.0}, "dissociation_energy_of_Ti(CH2SiMe3)Cl3⁺_into_these_in_ωB97M-V_eV": 2.23}, {"dissociative ionisation": "e⁻ + Ti(CH2SiMe3)Cl3 → TiCl3 + CH2SiMe3⁺ (rearranged) + 2 e⁻", "eV": {"ωB97M-V": 8.61, "PBE0-D3(BJ)": 8.74, "r²SCAN-D4": 9.03, "B2GP-PLYP-D3(BJ)": 9.04}, "agreement": "They agree on its sign, and span 0.43 eV (5% of ωB97M-V's).", "of_which_eV": {"zero-point": 0.02, "spin–orbit": 0.0}, "dissociation_energy_of_Ti(CH2SiMe3)Cl3⁺_into_these_in_ωB97M-V_eV": -0.6}, {"dissociative attachment": "e⁻ + Ti(CH2SiMe3)Cl3 → TiCl3⁻ + CH2SiMe3", "eV": {"ωB97M-V": 0.09, "PBE0-D3(BJ)": 0.32, "r²SCAN-D4": 0.63, "B2GP-PLYP-D3(BJ)": 0.59}, "agreement": "They agree on its sign, and span 0.54 eV (600% of ωB97M-V's).", "of_which_eV": {"zero-point": -0.14, "spin–orbit": 0.0}, "dissociation_energy_of_Ti(CH2SiMe3)Cl3⁻_into_these_in_ωB97M-V_eV": 2.61}, {"dissociative attachment": "e⁻ + Ti(CH2SiMe3)Cl3 → TiCl3 + CH2SiMe3⁻", "eV": {"ωB97M-V": 1.4, "PBE0-D3(BJ)": 1.63, "r²SCAN-D4": 1.78, "B2GP-PLYP-D3(BJ)": 1.8}, "agreement": "They agree on its sign, and span 0.40 eV (29% of ωB97M-V's).", "of_which_eV": {"zero-point": -0.17, "spin–orbit": 0.0}, "dissociation_energy_of_Ti(CH2SiMe3)Cl3⁻_into_these_in_ωB97M-V_eV": 3.92}, {"ion pair": "e⁻ + Ti(CH2SiMe3)Cl3 → TiCl3⁻ + CH2SiMe3⁺ (rearranged) + e⁻", "eV": {"ωB97M-V": 6.43, "PBE0-D3(BJ)": 6.7, "r²SCAN-D4": 7.19, "B2GP-PLYP-D3(BJ)": 7.04}, "agreement": "They agree on its sign, and span 0.76 eV (12% of ωB97M-V's).", "of_which_eV": {"zero-point": 0.0, "spin–orbit": 0.0}}]}, {"parts": [{"species": "Ti(CH2SiMe3)Cl2", "name": "dichloro(trimethylsilylmethyl)titanium", "spins": {"Ti(CH2SiMe3)Cl2": "doublet", "Ti(CH2SiMe3)Cl2⁺": "singlet", "Ti(CH2SiMe3)Cl2⁻": "triplet"}, "in_ωB97M-V_eV": {"adiabatic ionisation energy, to Ti(CH2SiMe3)Cl2⁺ (rearranged)": 6.9, "adiabatic electron affinity": 1.77}, "notes": ["Ti(CH2SiMe3)Cl2⁺ has 1 new Ti–C contact at a bonding distance (2.18 Å)."]}, {"species": "Cl", "name": "chlorine atom", "spins": {"Cl": "doublet", "Cl⁺": "triplet", "Cl⁻": "singlet"}, "in_ωB97M-V_eV": {"adiabatic ionisation energy": 12.99, "adiabatic electron affinity": 3.59}}], "thresholds": [{"bond dissociation energy at 0 K": "Ti(CH2SiMe3)Cl3 → Ti(CH2SiMe3)Cl2 + Cl", "eV": {"ωB97M-V": 4.05, "PBE0-D3(BJ)": 4.18, "r²SCAN-D4": 4.51, "B2GP-PLYP-D3(BJ)": 4.38}, "agreement": "They agree on its sign, and span 0.46 eV (11% of ωB97M-V's).", "of_which_eV": {"zero-point": -0.07, "spin–orbit": -0.04}}, {"dissociative ionisation": "e⁻ + Ti(CH2SiMe3)Cl3 → Ti(CH2SiMe3)Cl2⁺ (rearranged) + Cl + 2 e⁻", "eV": {"ωB97M-V": 10.96, "PBE0-D3(BJ)": 10.86, "r²SCAN-D4": 10.94, "B2GP-PLYP-D3(BJ)": 10.91}, "agreement": "They agree on its sign, and span 0.10 eV (1% of ωB97M-V's).", "of_which_eV": {"zero-point": -0.04, "spin–orbit": -0.04}, "dissociation_energy_of_Ti(CH2SiMe3)Cl3⁺_into_these_in_ωB97M-V_eV": 1.74}, {"dissociative ionisation": "e⁻ + Ti(CH2SiMe3)Cl3 → Ti(CH2SiMe3)Cl2 + Cl⁺ + 2 e⁻", "eV": {"ωB97M-V": 17.04, "PBE0-D3(BJ)": 17.16, "r²SCAN-D4": 17.54, "B2GP-PLYP-D3(BJ)": 17.26}, "agreement": "They agree on its sign, and span 0.50 eV (3% of ωB97M-V's).", "of_which_eV": {"zero-point": -0.07, "spin–orbit": -0.01}, "dissociation_energy_of_Ti(CH2SiMe3)Cl3⁺_into_these_in_ωB97M-V_eV": 7.83}, {"dissociative attachment": "e⁻ + Ti(CH2SiMe3)Cl3 → Ti(CH2SiMe3)Cl2⁻ + Cl", "eV": {"ωB97M-V": 2.28, "PBE0-D3(BJ)": 2.53, "r²SCAN-D4": 2.98, "B2GP-PLYP-D3(BJ)": 2.78}, "agreement": "They agree on its sign, and span 0.70 eV (31% of ωB97M-V's).", "of_which_eV": {"zero-point": -0.11, "spin–orbit": -0.04}, "dissociation_energy_of_Ti(CH2SiMe3)Cl3⁻_into_these_in_ωB97M-V_eV": 4.81}, {"dissociative attachment": "e⁻ + Ti(CH2SiMe3)Cl3 → Ti(CH2SiMe3)Cl2 + Cl⁻", "eV": {"ωB97M-V": 0.47, "PBE0-D3(BJ)": 0.66, "r²SCAN-D4": 0.94, "B2GP-PLYP-D3(BJ)": 0.87}, "agreement": "They agree on its sign, and span 0.47 eV (100% of ωB97M-V's).", "of_which_eV": {"zero-point": -0.07, "spin–orbit": 0.0}, "dissociation_energy_of_Ti(CH2SiMe3)Cl3⁻_into_these_in_ωB97M-V_eV": 2.99}, {"ion pair": "e⁻ + Ti(CH2SiMe3)Cl3 → Ti(CH2SiMe3)Cl2⁺ (rearranged) + Cl⁻ + e⁻", "eV": {"ωB97M-V": 7.37, "PBE0-D3(BJ)": 7.34, "r²SCAN-D4": 7.37, "B2GP-PLYP-D3(BJ)": 7.4}, "agreement": "They agree on its sign, and span 0.06 eV (1% of ωB97M-V's).", "of_which_eV": {"zero-point": -0.04, "spin–orbit": 0.0}}]}], "notes": ["In ωB97M-V the lowest dissociative ionisation here is e⁻ + Ti(CH2SiMe3)Cl3 → TiCl3 + CH2SiMe3⁺ (rearranged) + 2 e⁻, at 8.61 eV. It's the lowest in the other methods too.", "Of the thresholds given, the lowest whose ion keeps its own bonds is e⁻ + Ti(CH2SiMe3)Cl3 → TiCl3⁺ + CH2SiMe3 + 2 e⁻, at 11.44 eV.", "In ωB97M-V the form found of Ti(CH2SiMe3)Cl3⁺ lies 0.60 eV above TiCl3 and CH2SiMe3⁺ (rearranged), so it's at best metastable, and a loose complex of those would be lower.", "In ωB97M-V the lowest dissociative attachment here is e⁻ + Ti(CH2SiMe3)Cl3 → TiCl3⁻ + CH2SiMe3, at 0.09 eV. It's the lowest in the other methods too."]}, "structures": [{"species": "Ti(CH2SiMe3)Cl3", "spin": "singlet", "in_ωB97X-D3(BJ)": {"parts": [{"part": "Ti", "count": 1, "Hirshfeld_charge_e": 0.44}, {"part": "CH2SiMe3", "count": 1, "distances_Å": {"Ti–C": 1.981}, "Hirshfeld_charge_e": -0.02}, {"part": "Cl", "count": 2, "distances_Å": {"Ti–Cl": 2.181}, "Hirshfeld_charge_e": -0.15}, {"part": "Cl", "count": 1, "distances_Å": {"Ti–Cl": 2.182}, "Hirshfeld_charge_e": -0.13}], "angles_degrees": {"C–Ti–Cl": [106], "Cl–Ti–Cl": [112, 114]}, "zero_point_energy_eV": 3.876, "atoms_Å": "Ti 0.000 0.000 0.000; C -2.693 -1.397 -2.872; Si -1.241 -0.236 -3.048; C 0.328 -1.191 -3.397; C -1.550 0.966 -4.450; C -1.090 0.778 -1.460; H -2.556 -2.094 -2.031; H -3.628 -0.838 -2.706; H -2.816 -1.995 -3.789; H 0.220 -1.734 -4.351; H 1.198 -0.521 -3.486; H 0.549 -1.932 -2.614; H -0.707 1.665 -4.567; H -1.675 0.427 -5.404; H -2.462 1.559 -4.274; H -2.086 0.967 -1.020; H -0.594 1.750 -1.644; Cl -0.478 1.169 1.778; Cl 2.082 0.240 -0.602; Cl -0.638 -2.076 0.201"}}, {"species": "Ti(CH2SiMe3)Cl3⁺", "spin": "doublet", "⟨S²⟩_in_ωB97M-V": 0.76, "starts_relaxed": {"by the learned potential": 24, "by DFT": 2}, "in_ωB97X-D3(BJ)": {"parts": [{"part": "Ti", "count": 1, "Hirshfeld_charge_e": 0.49, "Hirshfeld_spin": 0.2}, {"part": "CH2SiMe3", "count": 1, "distances_Å": {"Ti–C": 2.141}, "Hirshfeld_charge_e": 0.6, "Hirshfeld_spin": 0.79}, {"part": "Cl", "count": 2, "distances_Å": {"Ti–Cl": 2.127}, "Hirshfeld_charge_e": -0.03, "Hirshfeld_spin": 0.0}, {"part": "Cl", "count": 1, "distances_Å": {"Ti–Cl": 2.139}, "Hirshfeld_charge_e": -0.03, "Hirshfeld_spin": 0.0}], "angles_degrees": {"C–Ti–Cl": [101, 107, 109], "Cl–Ti–Cl": [112, 113, 114]}, "zero_point_energy_eV": 3.848, "atoms_Å": "Ti 0.000 0.000 0.000; C -2.002 -1.247 -3.356; Si -0.410 -0.348 -3.125; C 1.120 -1.379 -3.102; C -0.240 1.069 -4.423; C -0.509 1.023 -1.810; H -2.108 -2.097 -2.669; H -2.869 -0.580 -3.231; H -2.034 -1.648 -4.383; H 1.187 -1.907 -4.068; H 2.030 -0.772 -2.982; H 1.099 -2.148 -2.317; H 0.711 1.609 -4.343; H -0.239 0.426 -5.327; H -1.096 1.753 -4.457; H -1.500 1.498 -1.759; H 0.296 1.777 -1.760; Cl -0.846 1.296 1.459; Cl 2.131 -0.060 0.094; Cl -0.916 -1.933 -0.005"}}, {"species": "Ti(CH2SiMe3)Cl3⁻", "spin": "doublet", "⟨S²⟩_in_ωB97M-V": 0.75, "starts_relaxed": {"by the learned potential": 24, "by DFT": 3}, "in_ωB97X-D3(BJ)": {"parts": [{"part": "Ti", "count": 1, "Hirshfeld_charge_e": 0.3, "Hirshfeld_spin": 0.9}, {"part": "CH2SiMe3", "count": 1, "distances_Å": {"Ti–C": 2.1}, "Hirshfeld_charge_e": -0.37, "Hirshfeld_spin": 0.02}, {"part": "Cl", "count": 2, "distances_Å": {"Ti–Cl": 2.299}, "Hirshfeld_charge_e": -0.33, "Hirshfeld_spin": 0.02}, {"part": "Cl", "count": 1, "distances_Å": {"Ti–Cl": 2.306}, "Hirshfeld_charge_e": -0.3, "Hirshfeld_spin": 0.03}], "angles_degrees": {"C–Ti–Cl": [102, 108, 111], "Cl–Ti–Cl": [108, 114]}, "zero_point_energy_eV": 3.826, "atoms_Å": "Ti 0.000 0.000 0.000; C 2.737 3.849 1.513; Si 2.410 2.084 0.910; C 3.580 0.950 1.851; C 2.872 2.043 -0.911; C 0.657 1.584 1.212; H 3.789 4.143 1.356; H 2.098 4.567 0.972; H 2.510 3.942 2.588; H 3.438 -0.093 1.528; H 4.633 1.229 1.675; H 3.389 1.003 2.936; H 2.185 2.663 -1.508; H 2.818 1.018 -1.310; H 3.900 2.418 -1.059; H -0.034 2.425 1.011; H 0.538 1.298 2.274; Cl -1.868 -0.719 1.130; Cl -0.438 0.862 -2.089; Cl 1.639 -1.607 -0.215"}}], "run_times": ["ωB97X-D3(BJ) relaxations of a neutral species, with its vibrations, and its single points in four functionals and with spin–orbit coupling, and its ions at that structure, its Hartree–Fock orbitals and its dipole in small fields, in PySCF, 2 runs (19 to 20 atoms): 2,245 to 3,225 s each on 8 vCPUs (AMD EPYC, Intel Xeon).", "search over the ions' shapes, conformers and spins, with the learned potential OrbMol-v2, 4 runs (4 to 20 atoms): 21 to 232 s each on 4 vCPUs (AMD EPYC, Intel Xeon).", "ωB97X-D3(BJ) relaxations of a cation, with its vibrations, and its single points in four functionals and with spin–orbit coupling, in PySCF, 2 runs (19 to 20 atoms): 1,073 to 2,975 s each on 8 vCPUs (AMD EPYC).", "ωB97X-D3(BJ) relaxations of an anion, with its vibrations, and its single points in four functionals and with spin–orbit coupling, in PySCF, 2 runs (19 to 20 atoms): 3,828 to 4,450 s each on 8 vCPUs (AMD EPYC).", "ωB97X-D3(BJ) relaxations of a neutral species, with its vibrations, and its single points in four functionals and with spin–orbit coupling, and its ions at that structure, its Hartree–Fock orbitals and its dipole in small fields, in PySCF, 3 runs (1 to 16 atoms): 20 to 705 s each on 4 vCPUs (AMD EPYC).", "ωB97X-D3(BJ) relaxations of a cation, with its vibrations, and its single points in four functionals and with spin–orbit coupling, in PySCF, 3 runs (1 to 16 atoms): 14 to 594 s each on 4 vCPUs (AMD EPYC).", "ωB97X-D3(BJ) relaxations of an anion, with its vibrations, and its single points in four functionals and with spin–orbit coupling, in PySCF, 3 runs (1 to 16 atoms): 13 to 838 s each on 4 vCPUs (AMD EPYC).", "search over shapes, conformers and spins, with the learned potential OrbMol-v2 (19 atoms): 48 s on 4 vCPUs (AMD EPYC)."]}